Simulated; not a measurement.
{"material": "amorphous Si₄O₅N₂", "defect": "H in place of O", "method": "These results are calculated by density functional theory, in the hybrid HSE06 unless a key names another functional. The film is modelled by 6 periodic cells, with no surface, which were chosen from 32 for a low energy, a wide gap and few dangling bonds. First learned NEP potentials quenched them from the melt at about 4 K/ps and a chosen density, with springs against gas molecules, and the learned PET-MAD-S 1.6 annealed those. r²SCAN then aged each by keeping whichever of over 100 local disturbances lowered it, and r²SCAN+rVV10 relaxed it to zero stress. Plain r²SCAN then relaxed its atoms once more. Each site is a random O atom of a cell. The film only relaxes about the defect, and isn't melted or annealed with it, so an impurity that was there during growth may be bonded otherwise. Our plane-wave PAW DFT code relaxed each charge at fixed volume and spin, first in r²SCAN (500 eV) from distorted starts and from the neighbouring charges' structures, and then in HSE06 (450 eV) from the best of those, at the k-point (¼, ¼, ¼), with Γ too for the band edges. Spin–orbit coupling and zero-point motion are left out. Charged cells have Kumagai and Oba's correction, and vertical levels that of Gake et al., both in our own code, with the film's dielectric constants from perturbation theory in r²SCAN, at Γ in one to three of its cells.", "known_error": "In our tests, mostly on vacancies, H and main-group guests in oxides and nitrides, a site's thermodynamic level in HSE06 moved by 0.05 eV in VASP at the same structures (root mean square), by 0.2 in a cell four times as large, and by 0.2 with 60% more starts, which moved a mean of six sites by 0.1. Most hardly moved, and a few by 1 eV or more. Those starts moved HSE06's vertical levels by 0.4 eV, and formation energies in both HSE06 and r²SCAN by 0.2, apart from two sites in Si₃N₄. Where we compared them, HSE06's gaps of such cells lay from about 1.5 eV under measured ones (SiO₂ and AlN) to about 1 over (Nb₂O₅), so whether a level near an edge is in a real film's gap isn't settled.", "check_against_measurements": "We found no measured level of an identified defect in an amorphous nitride. In HSE06, eleven vertical levels in amorphous oxides were 0.9 eV from measured absorption, photoemission and detrapping energies (root mean square), which misses our bar of 0.6, though an absorption also has the attraction that these leave out. The error in a change was 1.2 eV, against 2.1 for predicting none. HSE06's thermodynamic levels in two silicate glasses failed against redox potentials in melts: under 80% of pairs were in order, and changes were worse than predicting none. A melt compensates each charge and these cells don't, and the errors follow the defect's charge, by about 1 eV for each unit.", "warnings": ["Some of these results are doubtful; see the notes after them."], "definitions": "A level is the Fermi level at which two relaxed charges are equal in energy, whatever barrier lies between them. A vertical level keeps the atoms of its first charge, and has no attraction between electron and hole. Each method's edges are its own highest filled and lowest empty levels of the same cell with nothing added. They can be tail states, and they and the film's own traps can lie on the miscoordinated atoms that a fast quench leaves. U is the level at which a charge gains an electron less that at which it loses one. It is given only at sites where every carrier is on or beside the defect, so its mean needn't be the difference of the mean levels. A carrier counts as spread if under about half of it lies in a sphere of 15 atoms' volume. So small a cell can't hold a shallow, hydrogen-like state. A state with no unpaired electron is spin-restricted. Each method has its own state of each charge, which is the lowest that it found, except that one with a spread carrier has to be 0.7 eV lower to count, and one with a carrier trapped elsewhere 0.5 eV. Charges that weren't tried can be lower, as the film itself can trap further carriers. A bond is any contact within 0.45 Å of the covalent radii's sum that no third atom bridges at over 80°. Formation energies have the Fermi level at the method's own valence edge, and exchange atoms with H₂ molecules and O₂ molecules. They leave out what the glass itself gained, where undoing the defect shows a gain. An atom's spin or share is that in its Voronoi cell.", "charges_tried": ["+1", "0", "−1"], "site": "6 of 6", "place_angstrom": [8.88, 7.87, 1.41], "bonds_of_the_O_that_was_there_in_r2scan": "Si at 1.61, Si at 1.63 Å", "the_host_cells_atoms_by_number_of_bonds_in_r2scan": {"N": {"2": 1, "3": 19}, "O": {"2": 50}, "Si": {"3": 1, "4": 39}}, "structure_before_relaxing_made_from_the_r2scan_host": {"lattice_angstrom": [[11.639, 0.125, -0.219], [0.125, 11.409, -0.137], [-0.219, -0.137, 11.221]], "positions_angstrom": {"N1": [8.12, 10.41, 4.03], "N2": [9.36, 0.56, 6.52], "N3": [5.11, 6.68, 9.82], "N4": [4.92, 9.62, 1.82], "N5": [10.39, 4.58, 4.05], "N6": [7.69, 3.04, 0.42], "N7": [8.94, 5.2, 1.93], "N8": [-0.1, 7.8, 9.24], "N9": [3.77, 2.01, 8.81], "N10": [6.03, 2.82, 7.15], "N11": [2.62, 10.43, 1.35], "N12": [6.72, 1.04, 2.52], "N13": [0.15, 7.5, 0.45], "N14": [10.82, 1.34, 8.37], "N15": [5.14, 2.8, 1.83], "N16": [5.77, 8.65, 4.25], "N17": [9.09, 8.79, 10.3], "N18": [6.52, 9.17, 8.76], "N19": [7.24, 10.09, 6.27], "N20": [10.32, 3.21, 6.05], "O21": [1.63, 0.79, 9.92], "O22": [9.0, 10.52, 8.47], "O23": [10.14, 2.74, 1.54], "O24": [1.78, 6.83, 2.58], "O25": [3.99, 0.15, 11.02], "O26": [11.39, 1.98, 3.76], "O27": [6.8, 8.66, 0.02], "O28": [10.94, 6.97, 2.81], "O29": [6.47, 1.94, 9.36], "O30": [1.51, 8.33, 7.02], "O31": [6.81, 4.61, 9.1], "O32": [7.72, 3.83, 5.15], "O33": [6.71, 7.11, 2.31], "O34": [9.65, 4.24, 10.77], "O35": [1.25, 3.5, 5.06], "O36": [3.26, 4.7, 9.05], "O37": [4.26, 7.05, 2.67], "O38": [3.21, 3.71, 6.64], "O39": [0.13, 2.66, 10.81], "O40": [3.54, 6.96, 7.78], "O41": [3.2, 2.75, 0.05], "O42": [8.24, 10.43, 1.23], "O43": [1.72, 5.82, 6.23], "O44": [9.09, 5.71, 6.29], "O45": [4.17, 9.08, 10.32], "O46": [1.31, 2.94, 8.44], "O47": [11.62, 4.85, 1.42], "O48": [5.34, 0.11, 7.84], "O49": [7.44, 6.06, 0.03], "O50": [4.67, 9.39, 6.62], "O51": [8.29, 7.85, 5.11], "O52": [3.16, 5.06, 4.18], "O53": [0.12, 10.09, -0.1], "O54": [5.31, 2.63, 4.48], "O55": [4.01, 0.62, 3.23], "O56": [0.45, 9.22, 2.4], "O57": [0.14, 0.42, 1.9], "O58": [3.25, 4.86, 1.61], "O59": [8.62, 7.87, 7.78], "O60": [3.39, 7.6, 5.29], "O61": [9.38, 0.69, 2.84], "O62": [10.71, 7.83, 6.32], "O63": [7.2, 1.27, 5.3], "O64": [5.22, 4.52, -0.13], "O65": [11.38, 10.12, 7.49], "O66": [0.38, 5.12, 10.25], "O67": [3.37, 9.87, 4.19], "O68": [2.34, 6.84, 10.17], "O69": [8.63, 2.96, 8.0], "Si70": [11.46, 4.39, -0.17], "Si71": [0.51, 1.89, 9.44], "Si72": [4.17, 3.78, 0.84], "Si73": [3.1, 5.95, 2.8], "Si74": [10.68, 1.49, 2.4], "Si75": [2.38, 4.53, 5.5], "Si76": [6.56, 2.73, 5.54], "Si77": [10.83, 8.68, 10.42], "Si78": [4.06, 10.2, 0.36], "Si79": [3.13, 1.33, 10.28], "Si80": [7.97, 6.51, 1.48], "Si81": [9.78, 2.12, 7.2], "Si82": [5.96, 10.03, 7.37], "Si83": [7.32, 9.12, 4.83], "Si84": [7.12, 3.17, 8.47], "Si85": [9.25, 4.4, 5.37], "Si86": [10.52, 5.41, 2.57], "Si87": [3.54, 6.28, 9.24], "Si88": [11.34, 3.29, 4.67], "Si89": [5.46, 8.11, 2.62], "Si90": [0.43, 7.6, 2.13], "Si91": [8.14, 11.36, 5.52], "Si92": [6.05, 5.34, 10.33], "Si93": [9.06, 3.79, 0.85], "Si94": [4.32, 8.9, 5.12], "Si95": [8.29, 9.09, 8.79], "Si96": [2.52, 7.18, 6.57], "Si97": [2.87, 3.36, 8.21], "Si98": [8.32, 9.03, 0.45], "Si99": [0.73, 6.69, 10.3], "Si100": [0.03, 8.41, 7.64], "Si101": [8.13, 11.3, 2.59], "Si102": [9.18, 7.32, 6.36], "Si103": [0.88, 10.41, 1.33], "Si104": [5.59, 8.34, 9.97], "Si105": [10.26, 11.23, 7.73], "Si106": [6.69, 2.3, 1.39], "Si107": [5.2, 1.7, 3.16], "Si108": [5.31, 1.65, 8.22], "Si109": [3.7, 10.49, 2.74], "H110": [8.88, 7.87, 1.41]}}, "gap_in_hse06_ev": 5.7, "gap_in_r2scan_ev": 4.69, "levels": [{"charges": "+1/0", "above_valence_edge_in_hse06_ev": 3.71, "below_conduction_edge_in_hse06_ev": 1.99, "above_valence_edge_in_r2scan_ev": 2.92}, {"charges": "0/−1", "above_valence_edge_in_hse06_ev": 2.88, "below_conduction_edge_in_hse06_ev": 2.82, "above_valence_edge_in_r2scan_ev": 2.25}, {"charges": "+1/−1", "above_valence_edge_in_hse06_ev": 3.29, "below_conduction_edge_in_hse06_ev": 2.41, "above_valence_edge_in_r2scan_ev": 2.58}], "vertical_levels": [{"from_charge": "0", "to_charge": "+1", "above_valence_edge_in_hse06_ev": 1.05, "below_conduction_edge_in_hse06_ev": 4.65}, {"from_charge": "0", "to_charge": "−1", "above_valence_edge_in_hse06_ev": 5.13, "below_conduction_edge_in_hse06_ev": 0.57}], "u_by_charge_in_hse06_ev": {"0": -0.83}, "states_in_hse06": [{"charge": "+1", "unpaired_electrons": 0, "lowest_of_the_charges_tried_at_fermi_levels": "below 3.29 eV", "formation_energy_in_hse06_ev": 2.58, "formation_energy_in_r2scan_ev": 3.39, "correction_included_in_hse06_ev": 0.29, "bonds_of_the_added_H": "Si at 1.59, Si at 1.63 Å", "unpaired_electrons_tried_in_either_method": [0], "starts": {"HSE06": 1, "r²SCAN": 10}, "largest_force_ev_per_angstrom": 0.045, "relaxed_positions_of_atoms_that_moved_over_0.15_angstrom": {"O26": [11.24, 1.91, 3.82], "O33": [6.9, 7.32, 2.37], "O37": [4.4, 6.97, 2.63], "O42": [8.15, 10.09, 1.46], "O49": [7.3, 5.99, 0.09], "O61": [9.41, 0.55, 2.57], "H110": [8.87, 7.67, 1.2]}}, {"charge": "0", "unpaired_electrons": 1, "carriers": "on or beside the defect", "formation_energy_in_hse06_ev": 6.29, "formation_energy_in_r2scan_ev": 6.31, "bonds_of_the_added_H": "Si at 1.51 Å", "shortest_new_or_shortened_unbridged_contacts_between_the_films_cations": ["Si80–Si98 at 2.53 Å"], "atoms_with_most_spin": [{"atom": "Si80", "spin": 0.4, "from_the_added_atom_angstrom": 2.5, "bonds": "O at 1.59, O at 1.65, N at 1.70, Si at 2.53 Å"}, {"atom": "H110", "spin": 0.18}, {"atom": "Si98", "spin": 0.11, "from_the_added_atom_angstrom": 1.5, "bonds": "H at 1.51, O at 1.64, O at 1.68, N at 1.72, Si at 2.53 Å"}], "other_minima": [{"uncorrected_energy_over_this_in_hse06_ev": 0.29, "unpaired_electrons": 1}], "unpaired_electrons_tried_in_either_method": [1], "starts": {"HSE06": 2, "r²SCAN": 12}, "largest_force_ev_per_angstrom": 0.011, "relaxed_positions_of_atoms_that_moved_over_0.15_angstrom": {"O24": [1.92, 6.87, 2.54], "O26": [11.18, 1.89, 3.81], "O27": [6.89, 8.38, -0.01], "O33": [7.01, 7.42, 2.43], "O35": [1.2, 3.5, 4.88], "O36": [3.17, 4.69, 8.89], "O37": [4.49, 6.92, 2.61], "O38": [3.13, 3.6, 6.54], "O41": [3.12, 2.6, 0.12], "O42": [7.86, 10.27, 1.26], "O49": [6.9, 5.73, 0.44], "O61": [9.41, 0.47, 2.5], "O64": [5.03, 4.26, -0.4], "Si92": [5.9, 5.2, 10.34], "Si98": [8.38, 8.86, 0.6], "H110": [9.4, 8.51, 1.65]}}, {"charge": "−1", "unpaired_electrons": 0, "carriers": "on or beside the defect", "lowest_of_the_charges_tried_at_fermi_levels": "above 3.29 eV", "formation_energy_in_hse06_ev": 9.17, "formation_energy_in_r2scan_ev": 8.56, "correction_included_in_hse06_ev": 0.3, "bonds_of_the_added_H": "Si at 1.46 Å", "shortest_new_or_shortened_unbridged_contacts_between_the_films_cations": ["Si98–Si101 at 2.39 Å"], "unpaired_electrons_tried_in_either_method": [0, 2], "starts": {"HSE06": 1, "r²SCAN": 21}, "largest_force_ev_per_angstrom": 0.031, "relaxed_positions_of_atoms_that_moved_over_0.15_angstrom": {"N1": [8.26, 10.29, 4.1], "N6": [7.8, 2.78, 0.4], "N8": [-0.23, 8.02, 9.36], "N12": [6.98, 0.83, 2.53], "N15": [5.35, 2.29, 1.45], "N17": [8.98, 9.15, 10.55], "O22": [9.14, 10.35, 8.36], "O23": [10.18, 2.67, 1.67], "O24": [1.92, 6.68, 2.38], "O25": [3.91, 0.08, 10.9], "O26": [11.11, 1.83, 3.94], "O27": [6.77, 8.83, 0.06], "O29": [6.36, 2.04, 9.27], "O30": [1.44, 8.22, 7.14], "O33": [6.93, 7.29, 2.27], "O37": [4.42, 6.95, 2.64], "O42": [7.31, 11.49, -0.1], "O44": [9.2, 5.72, 6.41], "O51": [8.18, 7.78, 5.34], "O53": [0.13, 10.19, 0.13], "O54": [5.55, 2.72, 4.2], "O55": [4.28, 0.58, 3.33], "O56": [0.66, 9.14, 2.52], "O57": [0.41, 0.48, 2.15], "O58": [3.61, 4.61, 1.72], "O59": [8.58, 7.74, 8.05], "O61": [9.6, 0.2, 2.46], "O62": [10.58, 8.0, 6.48], "O65": [11.55, 10.27, 7.45], "O66": [0.21, 5.25, 10.24], "O68": [2.22, 6.87, 10.08], "Si72": [4.41, 3.54, 0.78], "Si73": [3.26, 5.82, 2.73], "Si77": [10.72, 8.86, 10.61], "Si80": [8.09, 6.56, 1.36], "Si93": [9.04, 3.64, 0.89], "Si98": [7.91, 10.01, 0.38], "Si99": [0.6, 6.81, 10.31], "Si100": [-0.01, 8.53, 7.74], "Si101": [8.24, 10.98, 2.54], "Si102": [9.12, 7.32, 6.57], "Si103": [1.0, 10.42, 1.51], "Si106": [6.91, 1.54, 0.91], "Si107": [5.51, 1.6, 2.98], "Si109": [3.84, 10.52, 2.79], "H110": [9.07, 7.62, 1.2]}}], "notes_on_the_results": {"warnings": ["HSE06 often shares a hole between two O in silica, as at five of our six sites of Al there, where spin resonance finds it on one."]}}